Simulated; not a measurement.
{"formula": "InAlSb2", "space_group": "I-42d", "property": "point defect", "of": {"defect": "Mg on In's site"}, "method": {"name": "HSE06 supercell at one k-point, with the atoms held where r²SCAN+rVV10 left them after a search in PBEsol, and corrected for its size", "program": "VASP 6.6.1, with our DFT code for the band gap and the permittivities, and pydefect 0.10.1 for the correction", "known_error": "Only two deep acceptors' levels were checked, which were 0.06 and 0.13 eV deeper than measured."}, "notes": ["Charges from +1 to −1 were calculated, in a supercell of 48 atoms whose images lie 11.8 Å apart. There, at one mean-value k-point, away from Γ, VASP relaxed six defect structures with PBEsol, and then, with r²SCAN+rVV10, the best at each charge that the defect held. A relaxation stops, often at its first step in the second functional, once it is predicted to gain under 4 meV more in the first or 8 meV in the second, and that gain is counted. One that runs out of steps may have up to 50 meV left. The size correction (after Kumagai and Oba) uses a static permittivity of 13.6 to 13.8 by axis.", "Only the nearest neighbours are listed, so longer bonds may be left out.", "A shallow level's depth isn't the hybrid's own, since the model takes its mass and permittivity from the study in r²SCAN.", "The remaining notes are on the crystal's structure and ground state.", "Without spin–orbit coupling, a narrow gap in r²SCAN+rVV10 of a compound of Sb, Te, Hg or Tl can be too wide as well as too narrow.", "With spin–orbit coupling a gap in r²SCAN+rVV10 is usually too narrow, so it needn't be nearer the real one than the gap without."], "caution": "Some of these results are doubtful; see the notes after them.", "structure": {"cell": {"a": 6.335, "c": 12.634}, "sites": [["In", "4a", 0, 0, 0], ["Al", "4b", 0, 0, 0.5], ["Sb", "8d", 0.271, 0.25, 0.125]], "relaxed_in": "r²SCAN+rVV10", "starting_structure": "a calculated one from the Alexandria database"}, "values": {"host_band_gap_eV": 1.33, "stable_charges": [0, -1], "transition_levels": [{"charges": "0/-1", "above_valence_band_eV": 0.03, "below_conduction_band_eV": 1.3, "kind": "shallow acceptor"}]}, "ground_state": {"method": "r²SCAN+rVV10", "program": "our DFT code", "energy_above_hull_meV_per_atom": 0, "magnetic_order": "none"}, "notes_on_the_results": {"notes": ["VASP then ran HSE06 on two of the defect's structures and on the perfect cell, with the atoms held. Those are the states that were stable in r²SCAN or might become so, and the hybrid hasn't tested any other charge. The valence-band top is the perfect cell's highest level, moved by r²SCAN's step from its k-point to the true top, and the gap of 1.3 eV is HSE06's by our DFT code. These values leave out spin–orbit coupling, which narrows the ground state's gap by 0.20 eV.", "As the Fermi level rises through the gap, the defect's charge goes from 0 to −1. (0/−1) is shallow: no deeper state of its hole was found, and a hydrogen-like model with a calculated band mass of 0.36 free-electron masses binds it by roughly 0.026 eV. No positive state was found to be stable in the gap.", "Counting from the valence-band top, the study from r²SCAN+rVV10's energies, in the same gap, has (0/−1) shallow, about 0.026 eV from the valence-band top by a hydrogen-like model.", "At a charge of −1, it has 4 Sb at 2.78 Å, where In had 4 Sb at 2.82 Å.", "In HSE06 some of the charge is in a band at a charge of 0, so that state is left out.", "These further numbers aren't settled. A state at a charge of 0 isn't counted, since some of the charge is in a band. If it is counted, then by HSE06's own states, at 0 and −1, (0/−1) lies 0.10 eV above the valence-band top. The energy of so spread a hole depends on the cell. At its one k-point, the perfect crystal's highest filled level lies 0.16 eV below the valence-band top, and the hole gains up to 0.09 eV by exchange with itself."]}, "run_times": {"this_property": ["Our DFT code, r²SCAN single point, 2 runs (8 atoms): 6 s (36 k-points) and 11 s (147 k-points) on 4 vCPUs (AMD EPYC).", "Our DFT code, r²SCAN single point with band energies, 3 runs (8 atoms): from 6 s (36 k-points, bands at 7 k-points) to 11 s (36 k-points, bands at 39 k-points) on 4 vCPUs (AMD EPYC), summing to 26 s.", "Our DFT code, HSE06 single point with band energies (8 atoms, 75 k-points, bands at 2 k-points): 57 s on 16 vCPUs (AMD EPYC).", "Our DFT code, r²SCAN DFPT Γ-point phonons, permittivity and Born charges with their ground state (8 atoms, 5×5×5 k-mesh, further k-points of its own for the field's response): 41 s on 16 vCPUs (AMD EPYC).", "pydefect, finite-size charge corrections, 6 runs: 2 to 3 s each on 4 vCPUs (AMD EPYC), summing to 15 s.", "Its runs, timed or not, include those on the perfect crystal, and the semilocal search for the defect's structures."]}}